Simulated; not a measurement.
{"property": "core-level binding energies and their shifts (XPS)", "surface": "bare monoclinic ZrO₂(-111)", "species": "SiH2Cl2 (dichlorosilane), adsorbed whole. Its Si is bonded to 1 O of the surface; 1 of its H is bonded to 1 Zr of the surface; 1 of its Cl is bonded to 1 Zr of the surface.", "structure_from": "r²SCAN+rVV10 in our DFT code relaxed it, after a search with a learned potential. It's the lowest structure found in which the adsorbate stays whole, but the search also met a lower product of a reaction. In that functional it lies at -1.53 eV from the clean slab and the free adsorbate.", "series": ["Core levels after adsorption of the chlorosilanes on bare monoclinic ZrO₂(-111), changing the number of Cl", "Core levels after adsorption of the disubstituted silanes, SiH2X2, on bare monoclinic ZrO₂(-111), changing the group X", "Core levels after adsorption of SiH2Cl2 on bare oxides, changing the oxide", "Core levels after adsorption of SiH2Cl2 on monoclinic ZrO₂(-111), changing how the surface is ended"], "slab": "The slab was cut from the bulk crystal, with 3 trilayers, of which the lowest is held. Its back is bare and relaxed. Here its cell has 72 O, 36 Zr, Si, 2 H and 2 Cl in all, on 1.33 nm², which makes 0.75 of the added species per nm².", "definition": "A binding energy is the energy that takes one electron out of that atom's core shell, with the other electrons relaxed and the nuclei held, as in the main line of an X-ray photoelectron spectrum (XPS). It counts from the clean face's vacuum level, with the substrate's own lines held where they are on the clean face, as spectra are aligned in practice. A measured spectrum counts from the sample's Fermi level, and so lies several eV lower, so it's the distances between the lines here, the substrate's included, that compare with one. A shift is this line less the other, so that a positive one is a higher binding energy. Its initial-state part is the change in the depth of the shell's Kohn–Sham level without a hole, and its final-state part is the rest, which is negative where the hole is better screened. Satellites, multiplets and vibrations are left out.", "method": "Plane-wave PAW DFT in VASP 6.6.1, in r²SCAN, HSE06 and PBEsol, all on that one structure, with a cutoff of 450 eV, real-space projectors, Gaussian smearing of 0.05 eV, the Γ point, and the Coulomb kernel cut off across the vacuum. The PAW files are O, Zr_sv, Si_GW, H and Cl_GW. Each energy is the difference of two self-consistent total energies, with and without the hole (ΔSCF). The hole is spherical and has no spin, and the rest of the core is frozen. The runs have no spin. The electron leaves the slab. Our own classical correction turns the thin slab, with a hole in every cell, into a thick solid with one hole. It treats the hole as a charge in a layered dielectric (after Komsa and Pasquarello, Phys. Rev. Lett. 110, 095505, 2013), whose permittivity is the slab's own answer to a field in r²SCAN. With a hole the bands' fillings are held, with few or no empty bands, so VASP's warnings of too few bands and of their order are expected. The energy is minimised until a step gains under 3 meV, or for at most 16 steps (twice, if those still gain over 30), in PBEsol from the ground state's orbitals, and then in each other functional from the last one's. That aims at the state which grows out of the ground state, though where the hole pulls an empty level down, electrons can drift into it. Charges are Bader's, from critic2, and count the hole's own. They're only a rough guide to a shift, since a hole makes its atom's basin swell, and the border between two atoms of one element moves easily. So a species' gain of Bader electrons overstates what the hole draws from the slab, most of all where its atom is bonded to the surface. A bond here is a distance within about 0.4 Å of the sum of two covalent radii.", "scale": "The calculation gives only differences, so each functional is made to match one measured line of each element, which no shift depends on: Si 2p3/2 at 107.1 eV in SiH4 gas (our estimate from the 107.3 eV that Ozaki et al., 2016 give for Si 2p, which we take for the doublet's centre); Cl 2p3/2 at 207.39 eV in HCl gas (as given by Beach, 1985); Zr 3d5/2 at 178.8 eV from the Fermi level in zirconium (as given by the X-Ray Data Booklet), with HSE06 made to match r²SCAN on ZrCl4 gas instead; O 1s at 539.9 eV in H2O gas (as given by Ozaki et al., 2016). ", "known_errors": "Our lab check was on OH, water and small molecules on oxides, half of them on TiO₂. r²SCAN missed 14 measured shifts between two lines of one element in one sample by 0.30 eV on average, or 11% of their mean size (HSE06 by 0.31 eV and PBEsol by 0.29 eV), and by 1.1 at most, and had the right sign in 14 of the 14 of 0.2 eV or more. It missed 4 distances between lines of unlike elements by 0.34 eV on average, or 0.16% (HSE06 by 0.26 eV and PBEsol by 0.53 eV), and by 0.5 at most. That met our own marks. It had no case like this one, with such a species on this sort of substrate, so these values' errors may be larger. A transition metal's own line in a compound is less sure: r²SCAN missed 6 measured shifts of Ti, Cr, Fe and Co between gases by 0.45 eV on average, or 18% (HSE06 by 0.30 eV). The scale of Zr is set in a metallic crystal, and carries over to other materials less well. On such scales r²SCAN's binding energies of gases were off from measurements by -0.1 to +0.1 eV for Sn, -1.2 to -0.3 eV for Ti, -1.1 to -0.3 eV for Cr, +0.3 to +0.4 eV for Fe and +0.2 to +0.9 eV for Co (at most 0.3%), and no other element was tested. A distance between such a line and another element's has that error too, and shifts between like compounds should be surer. On the molecules by which we chose the PAW files, r²SCAN's shifts differed on average from those of all-electron PySCF, whose whole core relaxes, by 0.18 eV for Si (7%; 6 molecules; 0.11 eV in the final-state part alone), 0.09 eV for Cl (3%; 7 molecules; 0.03 eV in the final-state part alone), 0.05 eV for Zr (2%; 4 molecules; 0.05 eV in the final-state part alone) and 0.03 eV for O (2%; 8 molecules; 0.05 eV in the final-state part alone). In tests on a few insulators and semiconductors, a line moved by 0.03 eV on average and 0.16 at most with the holes twice as far apart, at the same coverage (21 holes, in PBEsol); by 0.03 eV on average and 0.10 at most with a thicker slab (9 holes, in PBEsol); by 0.01 eV on average and 0.08 at most with a finer k-mesh (15 holes, in PBEsol); by 0.03 eV on average and 0.13 at most with a cutoff of 600 eV and exact projectors (9 holes, in r²SCAN). Between our thin slabs of one compound, the distance of the substrate's own lines from each other varies by up to about 0.4 eV (0.7 in SrTiO₃). No shift of a surface species from a free molecule was checked against measurements, and such a one also has the error of the face's vacuum level. The lines are for this coverage, and include the field of the species in the other cells. In three PBEsol tests outside metals, a quarter of the coverage moved a line by 0.14 to 0.37 eV, or 14 to 27% of the species' change to the vacuum level. A line also depends on its structure: bonds 0.02 Å shorter moved one molecule's Hf 4f by 0.22 eV.", "substrate": {"about": "Its own lines are of a hole on one atom near the clean slab's middle, which is only 4 Å under its outermost atoms, moved by their initial-state shifts to the mean of that element's atoms there.", "binding_energy_eV": {"Zr 3d5/2": {"r²SCAN": 186.73, "HSE06": 186.76, "PBEsol": 186.43}, "O 1s": {"r²SCAN": 535.15, "HSE06": 535.18, "PBEsol": 535.34}}, "standard_deviation_of_those_atoms'_levels_in_r²SCAN_eV": {"Zr": 0.09, "O": 0.29}, "electronic_permittivity_in_the_slab's_middle_in_r²SCAN": 4.9, "change_of_the_vacuum_level_from_the_clean_face's_in_r²SCAN_eV": 0.55}, "lines": [{"line": "Si 2p3/2", "atom": "Si1", "which_is": "Si in SiH2Cl2, bonded to 2 H and 2 Cl, and to O of the surface", "atoms_like_it_with_itself": 1, "bond_lengths_ang": {"H": [1.47, 1.65], "Cl": [2.18, 2.2], "surface O": [1.64]}, "height_over_the_clean_face's_outermost_heavy_atom_ang": 1.5, "binding_energy_eV": {"r²SCAN": 106.94, "HSE06": 107.04, "PBEsol": 106.79}, "shifts": [{"from": "free SiH2Cl2's Si bonded to 2 H and 2 Cl", "eV": {"r²SCAN": -1.91, "HSE06": -1.84, "PBEsol": -1.95}, "initial-state_part_in_r²SCAN_eV": -0.33, "final-state_part_in_r²SCAN_eV": -1.58}], "in_r²SCAN": {"bader_charge_without_and_with_the_hole_e": [2.85, 2.22], "species'_gain_of_bader_electrons_with_the_hole": 0.34, "correction_for_the_hole's_images_already_included_eV": 2.52}}, {"line": "Cl 2p3/2", "atom": "Cl2", "which_is": "Cl in SiH2Cl2, bonded to Si, and to Zr of the surface", "atoms_like_it_with_itself": 1, "bond_lengths_ang": {"Si": [2.2], "surface Zr": [2.86]}, "height_over_the_clean_face's_outermost_heavy_atom_ang": 1.4, "binding_energy_eV": {"r²SCAN": 204.43, "HSE06": 204.44, "PBEsol": 204.42}, "shifts": [{"from": "free SiH2Cl2's Cl bonded to Si", "eV": {"r²SCAN": -2.02, "HSE06": -1.99, "PBEsol": -2.03}, "initial-state_part_in_r²SCAN_eV": -0.28, "final-state_part_in_r²SCAN_eV": -1.74}], "in_r²SCAN": {"bader_charge_without_and_with_the_hole_e": [-0.75, -0.02], "species'_gain_of_bader_electrons_with_the_hole": 0.2, "correction_for_the_hole's_images_already_included_eV": 2.5}}, {"line": "Cl 2p3/2", "atom": "Cl3", "which_is": "Cl in SiH2Cl2, bonded to Si", "atoms_like_it_with_itself": 1, "bond_lengths_ang": {"Si": [2.18]}, "height_over_the_clean_face's_outermost_heavy_atom_ang": 2.0, "binding_energy_eV": {"r²SCAN": 203.35, "HSE06": 203.34, "PBEsol": 203.39}, "shifts": [{"from": "free SiH2Cl2's Cl bonded to Si", "eV": {"r²SCAN": -3.1, "HSE06": -3.1, "PBEsol": -3.06}, "initial-state_part_in_r²SCAN_eV": -1.59, "final-state_part_in_r²SCAN_eV": -1.51}], "in_r²SCAN": {"bader_charge_without_and_with_the_hole_e": [-0.78, 0.0], "species'_gain_of_bader_electrons_with_the_hole": 0.16, "correction_for_the_hole's_images_already_included_eV": 2.62}}, {"line": "Zr 3d5/2", "atom": "Zr4", "which_is": "surface Zr bonded to 6 O, and to Cl of the species", "atoms_like_it_with_itself": 1, "bond_lengths_ang": {"O": [2.1, 2.12, 2.13, 2.14, 2.14, 2.18], "species Cl": [2.86]}, "height_over_the_clean_face's_outermost_heavy_atom_ang": -1.4, "binding_energy_eV": {"r²SCAN": 186.83, "HSE06": 186.88, "PBEsol": 186.51}, "shifts": [{"from": "the substrate's own line", "eV": {"r²SCAN": 0.1, "HSE06": 0.12, "PBEsol": 0.08}, "initial-state_part_in_r²SCAN_eV": 0.08, "final-state_part_in_r²SCAN_eV": 0.02}], "in_r²SCAN": {"bader_charge_without_and_with_the_hole_e": [2.63, 2.66], "correction_for_the_hole's_images_already_included_eV": 2.17}}, {"line": "O 1s", "atom": "O5", "which_is": "surface O bonded to 2 Zr, and to Si of the species", "atoms_like_it_with_itself": 1, "bond_lengths_ang": {"Zr": [2.13, 2.26], "species Si": [1.64]}, "height_over_the_clean_face's_outermost_heavy_atom_ang": 0.1, "binding_energy_eV": {"r²SCAN": 535.83, "HSE06": 535.83, "PBEsol": 535.95}, "shifts": [{"from": "the substrate's own line", "eV": {"r²SCAN": 0.68, "HSE06": 0.65, "PBEsol": 0.61}, "initial-state_part_in_r²SCAN_eV": 0.04, "final-state_part_in_r²SCAN_eV": 0.64}], "in_r²SCAN": {"bader_charge_without_and_with_the_hole_e": [-1.49, -0.89], "correction_for_the_hole's_images_already_included_eV": 2.34}}, {"line": "Zr 3d5/2", "atom": "Zr6", "which_is": "surface Zr bonded to 6 O and H", "atoms_like_it_with_itself": 1, "bond_lengths_ang": {"O": [2.05, 2.07, 2.16, 2.22, 2.26, 2.27], "H": [2.07]}, "height_over_the_clean_face's_outermost_heavy_atom_ang": -0.9, "binding_energy_eV": {"r²SCAN": 186.69, "HSE06": 186.73, "PBEsol": 186.35}, "shifts": [{"from": "the substrate's own line", "eV": {"r²SCAN": -0.04, "HSE06": -0.03, "PBEsol": -0.07}, "initial-state_part_in_r²SCAN_eV": -0.02, "final-state_part_in_r²SCAN_eV": -0.02}], "in_r²SCAN": {"bader_charge_without_and_with_the_hole_e": [2.62, 2.62], "correction_for_the_hole's_images_already_included_eV": 2.25}}], "agreement_of_the_functionals": {"shifts_whose_sign_they_agree_on": 4, "shifts_whose_sign_they_disagree_on": 0, "other_shifts_within_0.1_eV_of_zero_in_one_or_more": 2, "their_mean_span": "0.06 eV, or 4% of the shifts' mean size"}, "clean_face's_top_atoms'_binding_energies_in_r²SCAN_eV": ["O bonded to 2 Zr, 0.0 Å deep: 534.21", "Zr bonded to 6 O, 1.4 Å deep: 186.75", "O bonded to 3 Zr, 0.4 Å deep: 534.88", "Zr bonded to 7 O, 1.4 Å deep: 186.50", "O bonded to 4 Zr, 2.1 Å deep: 535.05", "O bonded to 3 Zr, 0.9 Å deep: 534.73", "O bonded to 3 Zr, 2.5 Å deep: 534.99"], "structure": {"about": "In Å, with z along the outward normal. The atoms with lines are numbered, and the rest of the species and the slab's nearest atoms follow.", "cell_ang": [[11.97, 0.0, 0.0], [-4.981, 11.115, 0.0], [0.0, 0.0, 22.0]], "atoms": ["Si1 0.00 0.00 0.00", "Cl2 0.59 2.12 -0.10", "Cl3 2.05 -0.51 0.55", "Zr4 1.39 2.19 -2.84", "O5 -0.06 -0.84 -1.41", "Zr6 -1.90 0.03 -2.38", "H -0.55 -0.45 1.29", "H -1.51 0.53 -0.40", "O -0.62 1.58 -2.76", "O -0.91 -0.97 -3.90", "O 2.60 3.76 -3.60", "Zr 0.89 -1.82 -3.04", "O 3.34 1.78 -2.08", "O 1.82 0.18 -3.41", "O 0.24 3.98 -2.63", "O -3.68 0.07 -3.61", "O 1.04 2.13 -4.99", "O -2.99 1.92 -1.95", "O -3.03 -1.90 -1.99", "O -0.36 -3.39 -2.50", "O 2.71 -1.90 -2.04", "Zr 2.18 0.29 -5.51", "Zr -1.78 3.43 -2.68", "Zr -4.92 -1.52 -2.88", "Zr 2.34 3.74 -5.76", "Zr 1.48 5.66 -2.91", "Zr 4.49 3.68 -2.38", "Zr 3.88 -0.27 -2.60", "O 3.47 1.87 -5.69", "Zr -4.87 1.99 -2.91"]}, "run_times": ["the ground state of a slab in VASP, in PBEsol and then r²SCAN and then HSE06, with its answer to a field (113 atoms): 2,826 s on 16 vCPUs (AMD EPYC).", "a core hole of a slab in VASP, in PBEsol and then r²SCAN and then HSE06, 6 runs (113 atoms): 1,585 to 2,142 s each on 16 vCPUs (AMD EPYC, Intel Xeon)."]}